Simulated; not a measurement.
{"formula": "Mg3HfPt4", "space_group": "Pmma", "property": "electric field gradients and quadrupole couplings", "method": {"name": "r²SCAN", "program": "dft", "known_error": "These runs use's own PAW data, which differ from the ground state's."}, "notes": ["The gradients are for atoms at rest. Vzz is the tensor's principal value of largest size. A coupling is the size of eQVzz/h, for the isotope's tabulated quadrupole moment Q (Stone, IAEA, INDC(NDS)-0833, 2021). A site's number counts its element's sites in the structure's order.", "Spin–orbit coupling is left out, which can move the gradients at and beside Hf and Pt. In our tests it moved some heavy elements' by next to nothing, and Bi's in Bi₂Se₃ by over half."], "caution": "Some of these results are doubtful; see the notes after them.", "values": {"sites": {"Mg1": {"Vzz_1e21_V_per_m2": -0.64, "asymmetry": 0.13, "isotope": "25Mg", "quadrupole_coupling_size_MHz": 3.06, "highest_NQR_line_MHz": 0.915}, "Mg2": {"Vzz_1e21_V_per_m2": 0.51, "asymmetry": 0.27, "isotope": "25Mg", "quadrupole_coupling_size_MHz": 2.46, "highest_NQR_line_MHz": 0.729}, "Mg3": {"Vzz_1e21_V_per_m2": 0.46, "asymmetry": 0.07, "isotope": "25Mg", "quadrupole_coupling_size_MHz": 2.23, "highest_NQR_line_MHz": 0.668}, "Hf": {"Vzz_1e21_V_per_m2": -8.3, "asymmetry": 0.18, "isotope": "177Hf", "quadrupole_coupling_size_MHz": 676, "highest_NQR_line_MHz": 144}, "Pt1": {"Vzz_1e21_V_per_m2": 15.3, "asymmetry": 0.37, "Vzz_axis": "at 60° to its shortest bond (to Mg)"}, "Pt2": {"Vzz_1e21_V_per_m2": -6.34, "asymmetry": 0.45, "Vzz_axis": "towards a neighbouring Pt"}}}, "structure": {"cell": {"a": 9.297, "b": 5.933, "c": 4.711}, "sites": [["Mg", "2a", 0, 0, 0], ["Mg", "2e", 0.25, 0, 0.4338], ["Mg", "2f", 0.25, 0.5, 0.4485], ["Hf", "2b", 0, 0.5, 0], ["Pt", "4h", 0, 0.2467, 0.5], ["Pt", "4k", 0.25, 0.2458, 0.9298]], "relaxed_in": "r²SCAN", "starting_structure": "a calculated one from the Alexandria database"}, "ground_state": {"method": "r²SCAN", "program": "dft", "energy_above_hull_meV_per_atom": 0, "magnetic_order": "none"}, "notes_on_the_results": {"notes": ["By Löwdin's projections in the DFT code, Pt1's d orbitals hold 9.24 electrons, and dxy + dx²−y² − (dxz + dyz)/2 − dz² is −0.01, with z along the axis of Vzz; Pt2's d orbitals hold 9.22 electrons, and dxy + dx²−y² − (dxz + dyz)/2 − dz² is +0.07, with z along the axis of Vzz. These counts move charge from anions to cations, so they compare only between sites with like neighbours, and to about 0.03 electron. A positive imbalance makes Vzz more positive, but uneven p orbitals, which aren't counted, often outweigh it.", "The gradient at Pt1 and Pt2 is what is left of large parts that cancel.", "At Mg1, Mg2, Mg3 and Hf, a coarser mesh of k-points may change the gradient by up to a quarter, or by 0.04 × 10²¹ V/m² where it is small.", "We haven't compared a gradient at Pt1 and Pt2 with measurement, so the known error doesn't cover it."]}, "run_times": {"this_property": ["r²SCAN single point with electric field gradients (16 atoms, 700 k-points): 4.1 min on 4 vCPUs (Intel Xeon).", "r²SCAN single point with electric field gradients on a coarser k-mesh as a check (16 atoms, 336 k-points): 2.4 min on 4 vCPUs (Intel Xeon).", "r²SCAN single point (16 atoms, 336 k-points): 17 s on 16 vCPUs (AMD EPYC).", "Together these used 30 vCPU-minutes."]}}